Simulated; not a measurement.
{"formula": "Na2CdGe2S6", "space_group": "Cc", "property": "the gap in a hybrid that is tuned to an exact condition in this crystal", "method": {"name": "an optimally tuned hybrid, starting from the crystal as relaxed in r²SCAN", "program": "Our DFT code; Quantum ESPRESSO 7.5 and the patched development version 8.0dev_s227 for the tuning; Wannier90 4.0.3", "run_in": "an optimally tuned hybrid with spin–orbit coupling", "in_general": "It is a PBE-based variant of Wing et al.'s hybrid (arXiv:2012.03278). Exact exchange has a share 1/ε∞ at long range. At short range it is tuned until removing an electron from a valence Wannier function costs its level's depth. Elements beyond Ni bring spin–orbit coupling. On 16 simple solids' measured cells, ours missed measured gaps by 0.13 eV on average, 0.4 at worst, allowing for omitted zero-point motion. Quantum ESPRESSO gives the energies, Wannier90 the function, pydefect the images' term and our DFT code the bands. Our own scripts find the share and the function's level and spread, and take spin–orbit coupling and off-mesh edges from a simpler hybrid.", "caveats": ["With r²SCAN's permittivity in place of a hybrid's, this version's gaps lay 0.1 eV under the published method's on average in 16 solids, and 0.3 eV under at most."]}, "notes": ["The crystal as relaxed in r²SCAN was calculated, with no atom moved, in a hybrid based on PBE whose share of exact exchange changes smoothly with the distance between electrons, from one value to another, and is half-way at 1.3 Å. That distance, set by a range parameter of 0.2 per bohr, is held fixed. Quantum ESPRESSO and Wannier90 tuned the share, and our DFT code gave the bands."], "values": {"band_gap_by_the_optimally_tuned_hybrid_in_eV": 4.25, "excess_of_the_least_direct_gap_over_the_band_gap_by_the_optimally_tuned_hybrid_in_eV": 0, "tuned_share_of_exact_exchange_at_short_range_in_%": 32.4, "spread_of_the_Wannier_function_that_it's_tuned_on_in_Å²": 2.05}, "structure": {"cell": {"a": 7.338, "b": 12.692, "c": 11.657, "beta": 98.74}, "sites": [["Na", "4a", 0, 0.0091, 0], ["Na", "4a", 0.109, 0.3001, 0.6366], ["Cd", "4a", 0.1693, 0.2503, 0.2895], ["Ge", "4a", 0.0419, 0.6385, 0.512], ["Ge", "4a", 0.3565, 0.0234, 0.7637], ["S", "4a", 0.0962, 0.0553, 0.2746], ["S", "4a", 0.1125, 0.4327, 0.8468], ["S", "4a", 0.304, 0.3417, 0.1265], ["S", "4a", 0.3497, 0.1864, 0.8159], ["S", "4a", 0.3707, 0.2804, 0.485], ["S", "4a", 0.3908, -0.0012, 0.575]], "relaxed_in": "r²SCAN", "starting_structure": "a measured one from the Crystallography Open Database"}, "notes_on_the_results": {"notes": ["At long range the share is 22.8%, the inverse of the electronic permittivity, which by perturbation theory in r²SCAN is 4.38, the mean of the principal values 4.10, 4.44 and 4.60.", "The share at short range was tuned on a Wannier function of the topmost isolated valence bands (16 per formula unit). Of the functions nearest to S, which make up 97% of the levels near the valence top, it had the highest mean level in a first trial. Its centre is at S, and its spread is 2.05 Å².", "In exact theory, taking an electron out of the highest filled level costs just that level's depth. A solid's bands are too spread out to show whether a hybrid obeys this, so it is asked of the function. In a cell of 66 atoms, with 0.40 eV added for the hole's periodic images, taking the electron out cost 0.07 eV more than the depth at a share of 29%, and 0.01 eV less than the depth at a share of 33%. A straight line through those gives the tuned share, 32.4%. An error of a tenth in the images' term would move that by 1.9 points.", "Band gap in the tuned hybrid, with spin–orbit coupling: 4.25 eV, direct, at Γ. Without the coupling the band gap is 4.26 eV. The change that the coupling makes was found on a coarser k-mesh."]}, "run_times": {"this_calculation": ["Our DFT code, r²SCAN DFPT permittivity and Born charges with their ground state (22 atoms, 30 k-points, further k-points of its own for the field's response): 17 s on 16 vCPUs (AMD EPYC).", "pydefect, image-charge correction: 2 s on 4 vCPUs (AMD EPYC).", "Our DFT code, PBE-based global hybrid single point with band energies, 2 runs (22 atoms, bands at 5 k-points): 3.7 min (18 k-points) and 4.2 min (12 k-points) on 16 vCPUs (AMD EPYC).", "Our DFT code, range-separated hybrid single point, 2 runs (22 atoms): 2.0 min (12 k-points) and 2.9 min (18 k-points) on 16 vCPUs (AMD EPYC).", "Our DFT code, r²SCAN+SOC single point with band energies (22 atoms, 12 k-points, with a search for the band edges over many further k-points): 78 s on 16 vCPUs (AMD EPYC).", "Our DFT code, PBE-based global hybrid+SOC single point (22 atoms, 12 k-points): 11 min on 32 vCPUs (AMD EPYC)."]}}